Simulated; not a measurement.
{"step": "Ru(acac)2(CO)2* → Ru(CH3C(O)CHC(CH2)O)(acac)(CO)2* + H*", "covered_by": "C2H5*, 7 in the cell, or 4.4 a nm²", "abbreviations": {"acac": "acetylacetonate, C5H7O2"}, "face": "Ru(0001)", "about": "Part of a network of reactions for the thermal atomic layer deposition of Ru on itself. The slab was cut from the crystal at rev-vdW-DF2's lattice (a = 2.711, c = 4.276 Å), and is 6.4 Å thick, with its lowest 50% of atoms held. In rev-vdW-DF2's tests of this slab with Cl, CO and an adatom, a finer k-mesh than the energies' moved an energy of adsorption by up to 0.01 eV (0.5%), a wider cell (where the site was the same) by 0.01 eV (0.6%), and more held layers by 0.07 eV (3.3%), where the percentages are of those energies' mean size.", "method": "Plane-wave PAW DFT in our DFT code. rev-vdW-DF2 made the structures and vibrations, from starts that learned potentials proposed, and r²SCAN+rVV10, optB88-vdW and RPBE are single points on those structures. optB88-vdW is close kin to rev-vdW-DF2, so their agreement shows little. RPBE has no dispersion, so it binds large fragments too weakly, to the slab and to each other. A star marks what is adsorbed. Energies are electronic, with no zero-point energy unless they say so. PET-MAD ran with D3 dispersion. The slab is Ru100, with its lowest 50 atoms held, in a cell of 1.59 nm² by 27.5 Å, with a dipole correction. Its k-mesh is 2×2 shifted for structures and 3×3 shifted for energies, which are extrapolated from a Gaussian smearing of 0.2 eV. Each energy had a search for lower electronic states. rev-vdW-DF2's also tested for a magnet, and the other methods have spin only where it found one. In a bond or a structure the slab's atoms are marked (s) and the layer's (l), and z is from the slab's highest atom under the layer alone. Atoms count as bonded within 1.22 times the sum of their covalent radii plus 0.1 Å, and hollows of different stacking aren't told apart. Wavenumbers are with the slab held still, so by the reduced mass the stretch of a bond to one of its atoms is too low, by up to about half where that atom is much the lighter. The layer is held still too, so the stretch of a heavy atom's bond to one of its light atoms can be several times too low. The layer's copies are spectators, and whatever the equation names is added to them. Every structure has that same count, which stay whole on the slab but are arranged anew, and its energy is taken against the layer alone, as its own search arranged it, which needn't be the lowest way. What is added can squeeze the spectators into the rest of a small cell, which can cost more than on a wide face at this coverage. Only a metal atom that is added, bare or in a complex, may bond to spectators, and not if one of its ligands is their like. Any other bond to one counts as another species, and so as another step. Whether such a layer would form, or last at a process's temperature, isn't tested here. Each reactant and product is at its lowest found, in a cell of its own with the whole layer. But Ru(acac)2(CO)2* was sought by landing the free molecule, so a lower form may lie behind a barrier. A path may pass through such a form, and the values still count from the given one.", "the_layer_alone_in_rev-vdW-DF2": {"copies_by_their_bonds": {"C to 3 Ru; H to 1 Ru (×2)": 6, "C to 2 Ru; H to 1 Ru": 1}}, "search": "The learned potential PET-MAD began 18 scans and 40 guesses with the bonds half made, tried tops in 64 further arrangements of the spectators, and refined the lowest. DFT tried 3 of its lowest paths, and a lower one may exist. Moves between sites, of the spectators too, are taken to be faster than the step.", "known_errors": ["Against 15 barriers of small molecules on Ru, Rh, Ir and NiAl, derived from measurements (three are those of functionals that match molecular beams, one of them RPBE), the mean absolute error was 0.41 eV (46% of the mean size) in rev-vdW-DF2, 0.50 (55%) in r²SCAN+rVV10, 0.35 (39%) in optB88-vdW and 0.16 (18%) in RPBE. On average rev-vdW-DF2 put the 7 from the gas 0.56 eV (77%) too low, the 5 splittings on the surface 0.29 eV (31%) too low and the 3 recombinations 0.28 eV (22%) too high. In rev-vdW-DF2, 29 differences between them of over 0.2 eV (0.87 on average) were 58% off, and 86% had the right sign. So rev-vdW-DF2 missed our pass mark (0.2 eV and 25%, with differences under 50% off and 85% right in sign). RPBE met it. Trends between faces are barely tested. No measured case had a halogen, a precursor or a large ligand, or was on Mo or a silicide.", "In all 26 whole reactions that were checked against tabulated enthalpies (of metal halides, carbonyls and RuO₄), all four methods put the way from the gaseous precursor to the film too far uphill, by a mean 1.6 to 1.9 eV a molecule (47% to 57% of the mean size). Their spread doesn't show this error, and how it's shared among the steps is unknown.", "That check is of clean faces. Among spectators only two values were checked, water's binding among O on Ru and CO's barrier to burning among O on Rh (with 0.44 of a layer, against the measured 0.5), and the mean absolute error was 0.18 eV (20% of the mean size) in rev-vdW-DF2, 0.33 (37%) in r²SCAN+rVV10, 0.18 (21%) in optB88-vdW and 0.27 (30%) in RPBE. These are too few for a pass.", "A lower arrangement may exist. A fragment that is no step's reactant has seldom had such a start.", "Of 161 random states and tops on covered faces, a search twice as long from another seed found one lower by over 0.1 eV for 29 (18%), by 1.12 eV at most, and only a higher one for 25. It found one for 1 of the 2 that had none.", "In 14 random cases with no spin in the narrower cells, VASP's r²SCAN+rVV10 gave the saddles' heights over their two ends within 0.008 eV of this program's on average (1.0% of their mean size), and 0.04 eV at worst."], "outcome": "The top is a saddle that was converged on DFT's forces, with a negative curvature along its mode. DFT relaxations from its two sides gave the structures before and after it. Those could stop at 0.05 eV/Å, so either may be a shelf and no true minimum.", "top_above_the_reactants_eV": {"covered": {"rev-vdW-DF2": 0.0, "optB88-vdW": 0.12}, "clean": {"rev-vdW-DF2": 0.04, "r²SCAN+rVV10": 0.05, "optB88-vdW": 0.07, "RPBE": 0.06}}, "top_above_the_free_molecule_eV": {"covered": {"rev-vdW-DF2": -1.42, "r²SCAN+rVV10": -2.18, "optB88-vdW": -1.62, "RPBE": 3.27, "range": "5.45 eV, 257% of their mean size (0.76 eV without RPBE)", "signs": "differ, but only by RPBE's"}, "clean": {"rev-vdW-DF2": -2.84, "r²SCAN+rVV10": -3.65, "optB88-vdW": -2.69, "RPBE": 0.58}}, "rise_of_the_top_from_the_clean_face_eV": {"rev-vdW-DF2": 1.42, "r²SCAN+rVV10": 1.47, "optB88-vdW": 1.08, "RPBE": 2.68, "range": "1.60 eV, 96% of their mean size (0.39 eV without RPBE)", "signs": "agree"}, "rates": {"about": "By transition-state theory, at kT/h over the highest in free energy of the top and the two sides, with no tunnelling, diffusion or count of equivalent paths. Where two fragments meet, a constant is per site, and is to be multiplied by both coverages. The adsorbate's atoms vibrate harmonically on a rigid slab, with imaginary modes and those under 50 cm⁻¹ raised to that, which understates the entropy of what is loosely bound. They leave out the layer's own vibrations and the entropy of its arrangements. The products apart have no energy here, so no rise to them is counted.", "°C": [200, 300, 400], "forward": "In every method its free energy only falls, so it's at the theory's ceiling of kT/h, about 1e13 per s.", "from_the_gas": {"about": "Of an ideal gas that is trapped at every collision, and then either leaves or takes this step, on 15 sites a nm². It assumes a free way to where the path begins, which may be a ready hole in the layer, so the real chance may be orders of magnitude lower.", "collisions_per_site_and_s_at_10_Pa": [4300.0, 3900.0, 3600.0], "log10_chance_per_collision_if_the_way_in_is_free": {"rev-vdW-DF2": [0.0, 0.0, 0.0], "r²SCAN+rVV10": [0.0, 0.0, 0.0], "optB88-vdW": [0.0, 0.0, 0.0], "RPBE": [-44.4, -38.2, -33.8], "range": [44.4, 38.2, 33.8], "range_without_RPBE": [0.0, 0.0, 0.0]}}}, "in_rev-vdW-DF2": {"apart": {"Ru(acac)2(CO)2*": "Ru to 1 Ru; C to 1 Ru (×4); O to 1 Ru (×3)"}, "along_the_path": {"before": {"eV_against_the_top_on_the_structures_mesh": -0.08, "parting_C11–H13_Å": 1.15, "bonded": "Ru to 1 Ru; C to 1 Ru (×3); O to 1 Ru (×2); H to 1 Ru"}, "top": {"eV_against_the_top_on_the_structures_mesh": 0.0, "parting_C11–H13_Å": 1.41, "bonded": "Ru to 1 Ru; C to 1 Ru (×5); O to 1 Ru (×2); H to 1 Ru"}, "after": {"eV_against_the_top_on_the_structures_mesh": -0.54, "parting_C11–H13_Å": 2.27, "bonded": "Ru to 1 Ru; C to 1 Ru (×4); O to 1 Ru (×2); H to 3 Ru"}}, "at_the_top": {"bonds_to_the_slab_Å": {"Ru1–Ru(s)": [3.0], "C6–Ru(s)": [2.43], "O7–Ru(s)": [2.09], "C8–Ru(s)": [2.17], "C10–Ru(s)": [2.44], "C11–Ru(s)": [2.29], "H13–Ru(s)": [1.71], "O15–Ru(s)": [2.1], "C32–Ru(s)": [1.9]}, "own_bonds_Å": {"C2–C6": 1.5, "Ru1–O7": 2.07, "C6–O7": 1.37, "C6–C8": 1.43, "C8–C10": 1.45, "C10–C11": 1.46, "Ru1–O15": 2.14, "C10–O15": 1.36, "C16–C20": 1.51, "Ru1–O21": 2.08, "C20–O21": 1.28, "C20–C22": 1.4, "C22–C24": 1.41, "C24–C25": 1.51, "Ru1–O29": 2.07, "C24–O29": 1.28, "Ru1–C30": 1.82, "C30–O31": 1.17, "Ru1–C32": 2.24, "C32–O33": 1.2}, "bader_charge_e": -1.21, "bader_charges_e": {"Ru1": 1.21, "C2": 0.01, "C6": 0.48, "O7": -1.05, "C8": -0.09, "C10": 0.51, "C11": -0.1, "O15": -1.07, "C16": 0.02, "C20": 0.74, "O21": -1.09, "C22": -0.06, "C24": 0.77, "C25": 0.02, "O29": -1.08, "C30": 0.92, "O31": -1.14, "C32": 0.66, "O33": -1.15}, "work_function_eV": {"the_layer_alone": 3.65, "with_it": 3.52}, "wavenumbers_cm-1": "751i 43 44 68 74 78 88 92 97 106 112 114 137 150 168 198 213 227 232 247 254 263 265 268 284 294 304 330 342 385 419 423 429 460 464 478 501 510 535 539 561 582 597 600 606 647 670 682 769 790 858 870 883 922 932 972 997 999 1007 1013 1013 1066 1090 1110 1187 1215 1252 1265 1275 1340 1345 1355 1361 1394 1399 1414 1419 1421 1424 1446 1451 1509 1546 1678 1745 1926 2683 2921 2945 2950 2989 3004 3007 3045 3049 3050 3058 3066 3106", "to_the_nearest_spectators_Å": ["H12–H(l) 1.97", "H9–H(l) 2.13", "O33–H(l) 2.18"], "structure_Å": "Ru1 0.00 0.00 2.93; C2 4.02 0.30 2.69; H3 4.81 -0.42 2.93; H4 3.68 0.80 3.62; H5 4.47 1.13 2.08; C6 2.82 -0.35 2.06; O7 1.76 0.52 1.99; C8 2.70 -1.76 2.13; H9 3.53 -2.28 2.62; C10 1.47 -2.53 2.01; C11 1.49 -3.95 2.35; H12 0.63 -4.27 2.94; H13 1.28 -4.99 1.41; H14 2.44 -4.29 2.79; O15 0.27 -1.90 1.99; C16 1.82 -1.94 6.39; H17 2.51 -1.12 6.63; H18 2.40 -2.71 5.87; H19 1.41 -2.36 7.31; C20 0.74 -1.43 5.47; O21 1.19 -0.88 4.40; C22 -0.61 -1.59 5.81; H23 -0.81 -2.05 6.78; C24 -1.72 -1.28 5.01; C25 -3.11 -1.55 5.53; H26 -3.76 -1.88 4.71; H27 -3.12 -2.29 6.34; H28 -3.53 -0.60 5.92; O29 -1.69 -0.75 3.85; C30 0.02 1.54 3.90; O31 0.12 2.49 4.57; C32 -1.70 1.14 2.03; O33 -2.45 1.66 2.81; Ru(s) -1.15 0.72 0.26; Ru(s) 2.94 -1.60 -0.02; Ru(s) 1.55 0.71 -0.08; Ru(s) 1.54 -3.98 0.06; Ru(s) 0.16 -1.65 -0.09; H(l) -1.08 -3.39 3.38; H(l) 4.89 -3.74 1.88; H(l) -4.54 2.18 2.40"}}, "notes": ["Where a top lies below the reactants or the products, the barrier is only the rise to the higher of those.", "In RPBE the reactant lies above the free molecule at this structure, so barriers and rates from that state mean little there."], "doubts": ["The barrier to getting through the layer from the gas has no estimate here, and may be what limits this step."], "run_times": ["a search for a fragment's layers with the learned potential PET-MAD (226 atoms): 10,704 s on 16 vCPUs (Intel Xeon).", "anneals by molecular dynamics, and relaxations with a learned potential, and not DFT (149 atoms): 93 s on one shared H100.", "relaxations with a learned potential, and not DFT (149 atoms): 5 s on one shared H100.", "rev-vdW-DF2 relaxation of a slab in our DFT code, 5 runs (149 atoms): 205 to 1,363 s each on 16 vCPUs (AMD EPYC, Intel Xeon).", "rev-vdW-DF2 single point on a slab in our DFT code, with a search for lower electronic states, 3 runs (149 atoms): 79 to 1,358 s each on 16 vCPUs (AMD EPYC, Intel Xeon).", "a search for a fragment's poses with the learned potential PET-MAD (133 atoms): 1,183 s on 16 vCPUs (AMD EPYC).", "a search for a step's saddles with the learned potential PET-MAD, 2 runs (133 to 182 atoms): 870 to 2,010 s each on 16 vCPUs (AMD EPYC).", "a search for a fragment's poses among spectators with the learned potential PET-MAD (182 atoms): 1,578 s on 16 vCPUs (Intel Xeon).", "rev-vdW-DF2 search for a saddle and its ends in our DFT code, with the learned potential PET-MAD choosing the steps (182 atoms): 4,062 s on 16 vCPUs (Intel Xeon).", "r²SCAN+rVV10 single point on a slab in our DFT code, with a search for lower electronic states, 2 runs (149 to 182 atoms): 516 to 1,964 s each on 16 vCPUs (AMD EPYC, Intel Xeon).", "optB88-vdW single point on a slab in our DFT code, with a search for lower electronic states, 2 runs (149 to 182 atoms): 349 to 520 s each on 16 vCPUs (Intel Xeon).", "RPBE single point on a slab in our DFT code, with a search for lower electronic states, 2 runs (149 to 182 atoms): 110 to 115 s each on 16 vCPUs (AMD EPYC).", "a run of our DFT code that needed more memory (182 atoms): 594 s on 16 vCPUs (Intel Xeon).", "rev-vdW-DF2 single point on a slab in our DFT code, with a search for lower electronic states (182 atoms): 575 s on 32 vCPUs (AMD EPYC).", "rev-vdW-DF2 force constants of an adsorbate by finite differences in our DFT code, 6 runs (182 atoms): 1,229 to 5,588 s each on 16 vCPUs (AMD EPYC, Intel Xeon)."]}